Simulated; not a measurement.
{"formula": "SrCo2Sb2", "space_group": "I4/mmm", "property": "magnetic ground state among collinear orders", "method": {"name": "r²SCAN", "program": "dft", "known_error": "On metals of V to Ni other than oxides and halides in our tests, it told rightly whether a magnet has a net moment or is an antiferromagnet in 82 of 96, made strong magnets' net moments 14% too large on average, and gave moments to 13 of 22 that have no magnetic order. Its competing phases and elements may have used any of our builds. Put on one zero, their energies agreed within 0.13 meV per atom in nine of ten, but about one magnetic run in fifty ended in another state."}, "notes": ["The moments are spins alone, and a site's is that within a sphere whose radius is about 0.4 of its atom's shortest bond.", "The values with spin–orbit coupling rest on a further run, with no atom moved and the spins started along c. All the others leave it out.", "Moments that are too large can reverse the polarisation's sign, as they do in iron.", "r²SCAN puts the magnetic metals Cr, Fe and Co too low in energy beside many of their compounds, so one that has been made can seem unstable, most of all where that element is among its competing phases.", "In our tests r²SCAN made most magnetic metals' net moments too large, a few by over half. A weak moment can be several times too large, and even a large one may not be real."], "caution": "Some of these results are doubtful; see the notes after them.", "structure": {"cell": {"a": 4.384, "c": 11.01}, "sites": [["Sr", "2a", 0, 0, 0], ["Co", "4d", 0, 0.5, 0.25], ["Sb", "4e", 0, 0, 0.3583]], "relaxed_in": "r²SCAN", "starting_structure": "a calculated one from the Alexandria database"}, "values": {"magnetic_order": "ferromagnetic", "kind_of_order_is_decided_in_this_method": true, "net_moment_μB_per_formula_unit": 1.94, "magnetisation_T": 0.21, "site_moments_μB": {"Co": 1.04}, "spin_polarisation_at_fermi_level_percent": -4, "with_spin_orbit": {"sizes_of_spin_moments_μB": {"Co": 1.05}, "net_spin_moment_μB_per_formula_unit": 1.97}, "without_it_on_the_same_k_points": {"sizes_of_spin_moments_μB": {"Co": 1.05}, "net_spin_moment_μB_per_formula_unit": 1.97}, "list_of_orders": [{"order": "parallel spins", "energy_meV_per_magnetic_atom": 0}, {"order": "spins opposed in none of the Co–Co pairs at 3.10 Å and all at 5.51 Å", "energy_meV_per_magnetic_atom": 13.4}, {"order": "spins opposed in 1/4 of the Co–Co pairs at 3.10 Å and none at 5.51 Å", "energy_meV_per_magnetic_atom": 26}, {"order": "spins opposed in half of the Co–Co pairs at 3.10 Å and none at 5.51 Å", "energy_meV_per_magnetic_atom": 58}, {"order": "spins opposed in all of the Co–Co pairs at 3.10 Å and none at 5.51 Å", "energy_meV_per_magnetic_atom": 140}]}, "ground_state": {"method": "r²SCAN", "program": "dft", "energy_above_hull_meV_per_atom": 159}, "notes_on_the_results": {"notes": ["By their coarse meshes of k-points, the list's energies can be several meV off.", "The polarisation is averaged over about 0.1 eV, and is negative since it favours the minority spin.", "This is the lowest state found from ten collinear starts. The list's distances and energies, per Co, are from rougher runs with fewer k-points, on the structure relaxed from parallel spins. With the full k-points, and relaxed only where that promised a gain, the best other state lies 12.5 meV per Co higher. The list leaves out further states, from +60 up."]}}